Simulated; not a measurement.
{"series": "Reduction of Ti(IV) with 3 × L, at a net charge of −1, to Ti(III), with no proton", "what_changes": "the ligand L", "about": "These values are gathered from the members' own records, and the series may have further members that aren't given here. A pair of members is compared in the methods that have both. The methods disagree on it if two put it in opposite orders, each by more than any stated margin, and it's otherwise too close to tell if one is within that margin. Signs are counted likewise. A percentage is null where the mean size is within the margin. Agreement between methods doesn't show that they're right.", "quantities": [{"quantity": "standard potential against the hydrogen electrode, in V, with 12 outer waters", "methods_and_checks": ["Single points in def2-TZVPD and SMD water, with any CCSD(T) in a local approximation (DLPNO) and near its basis limit, on B3LYP-D4's structures and vibrations of the lowest forms that a learned potential proposed, at 25 °C. Any CCSD(T) has ωB97M-V's outer waters. All methods share their arrangements, which scatter by about 6 kJ/mol a solute, so small differences between members may be chance. Against 76 potentials that were measured, or follow from measured constants, ωB97M-V's values with 12 outer waters were 0.20 V off on average (34% of their mean size), with a mean error of +0.12. The other methods' average misses were: PBE0-D3(BJ) 0.19, r²SCAN-D4 0.31, CCSD(T) 0.08 (on 12). Between like-charged cases that differ only in the ion or the ligand, the 104 changes were off by 35% of their measured mean size, and 96% of the 83 of 0.2 V or more had the right sign. Within one oxidation state, the 46 changes were off by 14% of their measured mean size, and 100% of the 35 of 0.2 V or more had the right sign. The check of ωB97M-V, whose marks were 0.3 V, 50% and 85%, was passed."], "members": [{"member": "chloride", "note": "[TiOCl₃(H₂O)₂]⁻ + e⁻ ⇌ [TiCl₃(OH)₂(H₂O)]²⁻.", "ωB97M-V": -0.13, "PBE0-D3(BJ)": -0.27, "r²SCAN-D4": -0.73}, {"member": "fluoride", "note": "[TiF₃(OH)₂]⁻ + e⁻ ⇌ [TiF₃(OH)₂]²⁻.", "ωB97M-V": -0.75, "PBE0-D3(BJ)": -0.87, "r²SCAN-D4": -1.35}], "agreement": {"margin": 0.05, "all methods": {"on_each_member's_sign": {"agree": 2, "disagree": 0}, "on_each_pair's_order": {"agree": 1, "disagree": 0}}, "PBE0-D3(BJ) against ωB97M-V": {"on_each_member's_sign": {"agree": 2, "disagree": 0}, "on_each_pair's_order": {"agree": 1, "disagree": 0}, "mean_difference": -0.13, "mean_absolute_difference_as_percent_of_the_mean_size": 29.5, "mean_absolute_difference_in_changes_between_members_as_percent_of_their_mean_size": 3.2}, "r²SCAN-D4 against ωB97M-V": {"on_each_member's_sign": {"agree": 2, "disagree": 0}, "on_each_pair's_order": {"agree": 1, "disagree": 0}, "mean_difference": -0.6, "mean_absolute_difference_as_percent_of_the_mean_size": 136.4, "mean_absolute_difference_in_changes_between_members_as_percent_of_their_mean_size": 0.0}}}, {"quantity": "standard potential against the hydrogen electrode, in V, with no outer waters", "methods_and_checks": ["Single points in def2-TZVPD and SMD water, with any CCSD(T) in a local approximation (DLPNO) and near its basis limit, on B3LYP-D4's structures and vibrations of the lowest forms that a learned potential proposed, at 25 °C. Each species' form was chosen by ωB97M-V, allowing for outer waters, and so needn't be its lowest without them, or in another method. Against 76 potentials that were measured, or follow from measured constants, ωB97M-V's values with no outer waters were 0.47 V off on average (83% of their mean size), with a mean error of +0.43. The other methods' average misses were: PBE0-D3(BJ) 0.36, r²SCAN-D4 0.27, LC-ωPBE-D3(BJ) 0.44, CCSD(T) 0.29 (on 12). Between like-charged cases that differ only in the ion or the ligand, the 104 changes were off by 29% of their measured mean size, and 99% of the 83 of 0.2 V or more had the right sign. Within one oxidation state, the 46 changes were off by 18% of their measured mean size, and 100% of the 35 of 0.2 V or more had the right sign. The check of ωB97M-V, whose marks were 0.3 V, 50% and 85%, was missed."], "members": [{"member": "chloride", "note": "[TiOCl₃(H₂O)₂]⁻ + e⁻ ⇌ [TiCl₃(OH)₂(H₂O)]²⁻.", "ωB97M-V": -0.49, "PBE0-D3(BJ)": -0.82, "r²SCAN-D4": -1.18, "LC-ωPBE-D3(BJ)": -0.65}, {"member": "fluoride", "note": "[TiF₃(OH)₂]⁻ + e⁻ ⇌ [TiF₃(OH)₂]²⁻.", "ωB97M-V": -1.22, "PBE0-D3(BJ)": -1.55, "r²SCAN-D4": -2.01, "LC-ωPBE-D3(BJ)": -1.3}], "agreement": {"margin": 0.05, "all methods": {"on_each_member's_sign": {"agree": 2, "disagree": 0}, "on_each_pair's_order": {"agree": 1, "disagree": 0}}, "PBE0-D3(BJ) against ωB97M-V": {"on_each_member's_sign": {"agree": 2, "disagree": 0}, "on_each_pair's_order": {"agree": 1, "disagree": 0}, "mean_difference": -0.33, "mean_absolute_difference_as_percent_of_the_mean_size": 38.6, "mean_absolute_difference_in_changes_between_members_as_percent_of_their_mean_size": 0.0}, "r²SCAN-D4 against ωB97M-V": {"on_each_member's_sign": {"agree": 2, "disagree": 0}, "on_each_pair's_order": {"agree": 1, "disagree": 0}, "mean_difference": -0.74, "mean_absolute_difference_as_percent_of_the_mean_size": 86.5, "mean_absolute_difference_in_changes_between_members_as_percent_of_their_mean_size": 13.7}, "LC-ωPBE-D3(BJ) against ωB97M-V": {"on_each_member's_sign": {"agree": 2, "disagree": 0}, "on_each_pair's_order": {"agree": 1, "disagree": 0}, "mean_difference": -0.12, "mean_absolute_difference_as_percent_of_the_mean_size": 14.0, "mean_absolute_difference_in_changes_between_members_as_percent_of_their_mean_size": 11.0}}}]}